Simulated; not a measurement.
{"material": "Zn₀.₈₁₂₅Mg₀.₁₈₇₅Se₀.₄₃₇₅Te₀.₅₆₂₅/Al₀.₆₈₇₅Ga₀.₃₁₂₅As₀.₃₇₅Sb₀.₆₂₅ on InP(110)", "family": "junctions between semiconductors of different families", "design": {"substrate": "InP", "face": "110", "first": "Zn0.8125Mg0.1875Se0.4375Te0.5625", "second": "Al0.6875Ga0.3125As0.375Sb0.625"}, "junction": "Zn₀.₈₁₂₅Mg₀.₁₈₇₅Se₀.₄₃₇₅Te₀.₅₆₂₅/Al₀.₆₈₇₅Ga₀.₃₁₂₅As₀.₃₇₅Sb₀.₆₂₅ on InP(110)", "substrate": "InP", "face": "110", "method": "VASP. Each layer is strained to the substrate's lattice and relaxed in r²SCAN+rVV10. Its band edges are HSE06's, plus the shift that spin–orbit coupling gives the valence edge in r²SCAN. A superlattice of the two, relaxed in r²SCAN, lines them up. An alloy's conduction edge is the centre of its lowest unfolded valley. Its valence edge comes from the centre of its cell's three top levels, split again by the standard three-band formula, with its parents' calculated splitting under this strain and the cell's own strength of spin–orbit coupling.", "check_against_measurements": {"summary": "Against 14 measured junctions between families, the barrier for holes missed by 0.38 eV on average and by up to 0.75. Ten have germanium or its tin alloy as one side, six of them from one laboratory, and all ten steps came out too large in size. Only two join a III–V to a II–VI, and both came out about 0.2 eV too small. The other two, with silicon and copper chloride, came out 0.6 eV too small, and silicon-rich layers were left out of these rules after that was seen. Ten were measured on (001), where the offset depends on the interface's make-up, and all were calculated on (110). Barriers for electrons missed by 0.34 on average, their changes were no better than predicting none, and the gaps weren't scored.", "properties": {"barrier for holes": {"bar": "missed, with values 0.38 eV off on average against a bar of 0.34, though its error in a change is 0.17 where predicting no change has 0.49", "least_change_taken_as_resolved": "0.65 eV"}}, "failed": {"barrier for electrons": "an error in a change of 0.34 eV, against a bar of 0.17 and 0.33 for predicting no change"}}, "limits": "The atoms are at rest and the interfaces abrupt. Each layer is taken as coherent and uniform, whether or not it could be grown so. This method's gaps are mostly too small, by up to about 0.3 eV in cubic III–V compounds, 0.5 in cubic II–VI ones and 0.9 in ZnO, so it can close a narrow gap that is really open. Real interfaces between families mix and dope each other, which is left out. Against the centre of the top levels in cells of 256 atoms, in r²SCAN without spin–orbit coupling, an alloy's valence edge was mostly within 0.04 eV, but up to 0.12 too low in alloys of very unlike anions, whose highest, partly localised level lay up to 0.18 above it. The small cell also mixes the valleys, so the conduction edge can lie 0.3 eV above the cell's lowest level, and is then uncertain by about 0.1.", "definition": "A barrier is the step in energy that a carrier meets in passing from the first layer into the second, as the mean of the superlattice's two interfaces. For electrons it is the second layer's conduction edge less the first's, and for holes the first layer's valence edge less the second's.", "barriers_eV": {"HSE06": {"electrons": 0.127, "holes": -0.852}, "HSE06 with spin–orbit coupling": {"electrons": 0.127, "holes": -0.81}}, "alignment_as_calculated": "of type II, with electrons in the first layer and holes in the second, whose edges lie 1.16 eV apart, though its smaller barrier is near enough to zero for the method's error to change the type", "first_layer": {"material": "Zn0.8125Mg0.1875Se0.4375Te0.5625", "cell": "one special quasirandom structure of 32 atoms", "unstrained_a_by_Vegards_law_A": 5.956, "mean_strain_in_plane_percent": -1.19, "strain_along_growth_axis_percent": 1.04, "mean_tensile_stress_in_plane_GPa": -1.2, "mean_bond_lengths_A": {"Mg–Se": 2.538, "Mg–Te": 2.733, "Zn–Se": 2.475, "Zn–Te": 2.614}, "band_gap_eV": {"HSE06": 2.169, "HSE06 with spin–orbit coupling": 1.972}, "HSE06_valleys_above_conduction_edge_eV": {"Γ": [0.0], "L": [1.0, 1.0, 0.81, 0.78], "X": [1.04, 1.03, 0.86], "Δ": [1.13, 1.12, 0.97]}, "splitting_of_top_two_valence_bands_from_its_parents_under_this_strain_eV": 0.083, "small_cells_own_highest_level_above_the_valence_edge_eV": 0.04, "structure_before_relaxing": {"cell_A": [[8.323, 0.0, 0.0], [0.0, 11.77, 0.0], [0.0, 0.0, 8.484]], "symbols": ["Zn", "Se", "Zn", "Te", "Zn", "Se", "Zn", "Te", "Zn", "Se", "Zn", "Se", "Zn", "Te", "Zn", "Te", "Zn", "Se", "Zn", "Se", "Zn", "Te", "Mg", "Te", "Zn", "Te", "Mg", "Se", "Zn", "Te", "Mg", "Te"], "positions_A": [[0.0, 0.0, 1.06], [0.0, 1.471, 3.181], [2.081, 2.942, 3.181], [2.081, 4.414, 1.06], [0.0, 0.0, 5.302], [0.0, 1.471, 7.423], [2.081, 2.942, 7.423], [2.081, 4.414, 5.302], [0.0, 5.885, 1.06], [0.0, 7.356, 3.181], [2.081, 8.828, 3.181], [2.081, 10.299, 1.06], [0.0, 5.885, 5.302], [0.0, 7.356, 7.423], [2.081, 8.828, 7.423], [2.081, 10.299, 5.302], [4.161, 0.0, 1.06], [4.161, 1.471, 3.181], [6.242, 2.942, 3.181], [6.242, 4.414, 1.06], [4.161, 0.0, 5.302], [4.161, 1.471, 7.423], [6.242, 2.942, 7.423], [6.242, 4.414, 5.302], [4.161, 5.885, 1.06], [4.161, 7.356, 3.181], [6.242, 8.828, 3.181], [6.242, 10.299, 1.06], [4.161, 5.885, 5.302], [4.161, 7.356, 7.423], [6.242, 8.828, 7.423], [6.242, 10.299, 5.302]]}, "structure_after_relaxing": {"cell_A": [[8.323, 0.0, 0.0], [0.0, 11.77, 0.0], [0.0, 0.0, 8.511]], "symbols": ["Zn", "Se", "Zn", "Te", "Zn", "Se", "Zn", "Te", "Zn", "Se", "Zn", "Se", "Zn", "Te", "Zn", "Te", "Zn", "Se", "Zn", "Se", "Zn", "Te", "Mg", "Te", "Zn", "Te", "Mg", "Se", "Zn", "Te", "Mg", "Te"], "positions_A": [[0.045, 0.047, 1.099], [-0.01, 1.454, 3.15], [2.071, 2.768, 3.178], [2.054, 4.309, 1.092], [0.031, 0.195, 5.299], [0.062, 1.367, 7.495], [1.983, 2.857, 7.457], [2.045, 4.315, 5.289], [-0.045, 5.845, 1.179], [0.053, 7.327, 3.137], [1.983, 8.844, 3.088], [2.034, 10.325, 1.108], [0.023, 5.966, 5.192], [0.017, 7.301, 7.485], [2.062, 8.918, 7.567], [2.049, 10.308, 5.289], [4.085, -0.047, 1.166], [4.158, 1.454, 3.132], [6.24, 2.85, 3.105], [6.28, 4.394, 1.178], [4.126, 0.111, 5.188], [4.122, 1.399, 7.479], [6.396, 2.943, 7.591], [6.266, 4.384, 5.237], [4.227, 5.743, 1.082], [4.11, 7.335, 3.144], [6.366, 8.877, 3.032], [6.26, 10.515, 1.107], [4.131, 5.878, 5.309], [4.132, 7.314, 7.497], [6.245, 9.041, 7.568], [6.268, 10.443, 5.252]]}}, "second_layer": {"material": "Al0.6875Ga0.3125As0.375Sb0.625", "cell": "one special quasirandom structure of 32 atoms", "unstrained_a_by_Vegards_law_A": 5.965, "mean_strain_in_plane_percent": -1.34, "strain_along_growth_axis_percent": 0.92, "mean_tensile_stress_in_plane_GPa": -1.8, "mean_bond_lengths_A": {"Al–As": 2.469, "Al–Sb": 2.633, "Ga–As": 2.495, "Ga–Sb": 2.609}, "band_gap_eV": {"HSE06": 1.444, "HSE06 with spin–orbit coupling": 1.288}, "HSE06_valleys_above_conduction_edge_eV": {"X": [0.18, 0.18, 0.0], "Δ": [0.2, 0.2, 0.02], "L": [0.41, 0.42, 0.04, 0.18], "Γ": [0.37]}, "splitting_of_top_two_valence_bands_from_its_parents_under_this_strain_eV": 0.106, "small_cells_own_highest_level_above_the_valence_edge_eV": 0.0, "structure_before_relaxing": {"cell_A": [[8.323, 0.0, 0.0], [0.0, 11.77, 0.0], [0.0, 0.0, 8.504]], "symbols": ["Al", "As", "Al", "Sb", "Ga", "As", "Al", "As", "Ga", "Sb", "Ga", "As", "Al", "Sb", "Al", "As", "Al", "Sb", "Al", "Sb", "Al", "Sb", "Al", "Sb", "Al", "Sb", "Ga", "Sb", "Al", "Sb", "Ga", "As"], "positions_A": [[0.0, 0.0, 1.063], [0.0, 1.471, 3.189], [2.081, 2.942, 3.189], [2.081, 4.414, 1.063], [0.0, 0.0, 5.315], [0.0, 1.471, 7.441], [2.081, 2.942, 7.441], [2.081, 4.414, 5.315], [0.0, 5.885, 1.063], [0.0, 7.356, 3.189], [2.081, 8.828, 3.189], [2.081, 10.299, 1.063], [0.0, 5.885, 5.315], [0.0, 7.356, 7.441], [2.081, 8.828, 7.441], [2.081, 10.299, 5.315], [4.161, 0.0, 1.063], [4.161, 1.471, 3.189], [6.242, 2.942, 3.189], [6.242, 4.414, 1.063], [4.161, 0.0, 5.315], [4.161, 1.471, 7.441], [6.242, 2.942, 7.441], [6.242, 4.414, 5.315], [4.161, 5.885, 1.063], [4.161, 7.356, 3.189], [6.242, 8.828, 3.189], [6.242, 10.299, 1.063], [4.161, 5.885, 5.315], [4.161, 7.356, 7.441], [6.242, 8.828, 7.441], [6.242, 10.299, 5.315]]}, "structure_after_relaxing": {"cell_A": [[8.323, 0.0, 0.0], [0.0, 11.77, 0.0], [0.0, 0.0, 8.513]], "symbols": ["Al", "As", "Al", "Sb", "Ga", "As", "Al", "As", "Ga", "Sb", "Ga", "As", "Al", "Sb", "Al", "As", "Al", "Sb", "Al", "Sb", "Al", "Sb", "Al", "Sb", "Al", "Sb", "Ga", "Sb", "Al", "Sb", "Ga", "As"], "positions_A": [[0.105, 0.104, 1.068], [0.045, 1.392, 3.225], [1.973, 2.918, 3.305], [2.04, 4.355, 1.064], [0.01, -0.003, 5.318], [0.045, 1.388, 7.418], [1.972, 2.917, 7.337], [2.045, 4.336, 5.322], [0.0, 5.963, 1.066], [0.027, 7.402, 3.229], [2.055, 9.016, 3.194], [2.028, 10.345, 1.07], [0.116, 5.827, 5.325], [0.039, 7.403, 7.416], [2.06, 9.049, 7.447], [2.048, 10.344, 5.313], [4.035, -0.054, 1.067], [4.137, 1.42, 3.224], [6.368, 2.81, 3.195], [6.283, 4.356, 1.064], [4.161, -0.154, 5.317], [4.134, 1.415, 7.417], [6.366, 2.808, 7.444], [6.265, 4.356, 5.319], [4.16, 5.912, 1.061], [4.127, 7.416, 3.231], [6.259, 8.927, 3.304], [6.269, 10.336, 1.063], [4.034, 5.792, 5.321], [4.124, 7.416, 7.407], [6.263, 8.918, 7.337], [6.279, 10.346, 5.322]]}}, "superlattice_before_relaxing": {"cell_A": [[8.323, 0.0, 0.0], [0.0, 11.77, 0.0], [0.0, 0.0, 34.048]], "symbols": ["Zn", "Se", "Zn", "Te", "Zn", "Se", "Zn", "Te", "Zn", "Se", "Zn", "Se", "Zn", "Te", "Zn", "Te", "Zn", "Se", "Zn", "Se", "Zn", "Te", "Mg", "Te", "Zn", "Te", "Mg", "Se", "Zn", "Te", "Mg", "Te", "Zn", "Se", "Zn", "Te", "Zn", "Se", "Zn", "Te", "Zn", "Se", "Zn", "Se", "Zn", "Te", "Zn", "Te", "Zn", "Se", "Zn", "Se", "Zn", "Te", "Mg", "Te", "Zn", "Te", "Mg", "Se", "Zn", "Te", "Mg", "Te", "Al", "As", "Al", "Sb", "Ga", "As", "Al", "As", "Ga", "Sb", "Ga", "As", "Al", "Sb", "Al", "As", "Al", "Sb", "Al", "Sb", "Al", "Sb", "Al", "Sb", "Al", "Sb", "Ga", "Sb", "Al", "Sb", "Ga", "As", "Al", "As", "Al", "Sb", "Ga", "As", "Al", "As", "Ga", "Sb", "Ga", "As", "Al", "Sb", "Al", "As", "Al", "Sb", "Al", "Sb", "Al", "Sb", "Al", "Sb", "Al", "Sb", "Ga", "Sb", "Al", "Sb", "Ga", "As"], "positions_A": [[0.045, 0.047, 1.099], [8.313, 1.454, 3.15], [2.071, 2.768, 3.178], [2.054, 4.309, 1.092], [0.031, 0.195, 5.299], [0.062, 1.367, 7.495], [1.983, 2.857, 7.457], [2.045, 4.315, 5.289], [8.278, 5.845, 1.179], [0.053, 7.327, 3.137], [1.983, 8.844, 3.088], [2.034, 10.325, 1.108], [0.023, 5.966, 5.192], [0.017, 7.301, 7.485], [2.062, 8.918, 7.567], [2.049, 10.308, 5.289], [4.085, 11.723, 1.166], [4.158, 1.454, 3.132], [6.24, 2.85, 3.105], [6.28, 4.394, 1.178], [4.126, 0.111, 5.188], [4.122, 1.399, 7.479], [6.396, 2.943, 7.591], [6.266, 4.384, 5.237], [4.227, 5.743, 1.082], [4.11, 7.335, 3.144], [6.366, 8.877, 3.032], [6.26, 10.515, 1.107], [4.131, 5.878, 5.309], [4.132, 7.314, 7.497], [6.245, 9.041, 7.568], [6.268, 10.443, 5.252], [0.045, 0.047, 9.61], [8.313, 1.454, 11.661], [2.071, 2.768, 11.689], [2.054, 4.309, 9.603], [0.031, 0.195, 13.81], [0.062, 1.367, 16.006], [1.983, 2.857, 15.968], [2.045, 4.315, 13.8], [8.278, 5.845, 9.69], [0.053, 7.327, 11.648], [1.983, 8.844, 11.599], [2.034, 10.325, 9.619], [0.023, 5.966, 13.703], [0.017, 7.301, 15.996], [2.062, 8.918, 16.078], [2.049, 10.308, 13.8], [4.085, 11.723, 9.677], [4.158, 1.454, 11.642], [6.24, 2.85, 11.616], [6.28, 4.394, 9.689], [4.126, 0.111, 13.698], [4.122, 1.399, 15.99], [6.396, 2.943, 16.102], [6.266, 4.384, 13.748], [4.227, 5.743, 9.593], [4.11, 7.335, 11.655], [6.366, 8.877, 11.543], [6.26, 10.515, 9.617], [4.131, 5.878, 13.82], [4.132, 7.314, 16.008], [6.245, 9.041, 16.079], [6.268, 10.443, 13.763], [0.105, 0.104, 18.089], [0.045, 1.392, 20.246], [1.973, 2.918, 20.327], [2.04, 4.355, 18.086], [0.01, 11.767, 22.34], [0.045, 1.388, 24.439], [1.972, 2.917, 24.359], [2.045, 4.336, 22.343], [0.0, 5.963, 18.087], [0.027, 7.402, 20.251], [2.055, 9.016, 20.215], [2.028, 10.345, 18.092], [0.116, 5.827, 22.347], [0.039, 7.403, 24.438], [2.06, 9.049, 24.469], [2.048, 10.344, 22.335], [4.035, 11.716, 18.089], [4.137, 1.42, 20.246], [6.368, 2.81, 20.217], [6.283, 4.356, 18.086], [4.161, 11.616, 22.339], [4.134, 1.415, 24.438], [6.366, 2.808, 24.466], [6.265, 4.356, 22.34], [4.16, 5.912, 18.083], [4.127, 7.416, 20.253], [6.259, 8.927, 20.326], [6.269, 10.336, 18.084], [4.034, 5.792, 22.343], [4.124, 7.416, 24.429], [6.263, 8.918, 24.359], [6.279, 10.346, 22.344], [0.105, 0.104, 26.602], [0.045, 1.392, 28.759], [1.973, 2.918, 28.84], [2.04, 4.355, 26.599], [0.01, 11.767, 30.853], [0.045, 1.388, 32.952], [1.972, 2.917, 32.872], [2.045, 4.336, 30.856], [0.0, 5.963, 26.601], [0.027, 7.402, 28.764], [2.055, 9.016, 28.729], [2.028, 10.345, 26.605], [0.116, 5.827, 30.86], [0.039, 7.403, 32.951], [2.06, 9.049, 32.982], [2.048, 10.344, 30.848], [4.035, 11.716, 26.602], [4.137, 1.42, 28.759], [6.368, 2.81, 28.73], [6.283, 4.356, 26.599], [4.161, 11.616, 30.852], [4.134, 1.415, 32.952], [6.366, 2.808, 32.979], [6.265, 4.356, 30.854], [4.16, 5.912, 26.596], [4.127, 7.416, 28.766], [6.259, 8.927, 28.839], [6.269, 10.336, 26.597], [4.034, 5.792, 30.856], [4.124, 7.416, 32.942], [6.263, 8.918, 32.872], [6.279, 10.346, 30.857]]}, "superlattice_after_relaxing": {"cell_A": [[8.323, 0.0, 0.0], [0.0, 11.77, 0.0], [0.0, 0.0, 34.048]], "symbols": ["Zn", "Se", "Zn", "Te", "Zn", "Se", "Zn", "Te", "Zn", "Se", "Zn", "Se", "Zn", "Te", "Zn", "Te", "Zn", "Se", "Zn", "Se", "Zn", "Te", "Mg", "Te", "Zn", "Te", "Mg", "Se", "Zn", "Te", "Mg", "Te", "Zn", "Se", "Zn", "Te", "Zn", "Se", "Zn", "Te", "Zn", "Se", "Zn", "Se", "Zn", "Te", "Zn", "Te", "Zn", "Se", "Zn", "Se", "Zn", "Te", "Mg", "Te", "Zn", "Te", "Mg", "Se", "Zn", "Te", "Mg", "Te", "Al", "As", "Al", "Sb", "Ga", "As", "Al", "As", "Ga", "Sb", "Ga", "As", "Al", "Sb", "Al", "As", "Al", "Sb", "Al", "Sb", "Al", "Sb", "Al", "Sb", "Al", "Sb", "Ga", "Sb", "Al", "Sb", "Ga", "As", "Al", "As", "Al", "Sb", "Ga", "As", "Al", "As", "Ga", "Sb", "Ga", "As", "Al", "Sb", "Al", "As", "Al", "Sb", "Al", "Sb", "Al", "Sb", "Al", "Sb", "Al", "Sb", "Ga", "Sb", "Al", "Sb", "Ga", "As"], "positions_A": [[0.003, 0.045, 0.919], [8.314, 1.357, 3.062], [2.073, 2.68, 3.078], [2.054, 4.311, 1.019], [0.03, 0.109, 5.219], [0.055, 1.282, 7.426], [1.983, 2.771, 7.388], [2.046, 4.223, 5.21], [8.238, 5.854, 1.1], [0.052, 7.24, 3.126], [1.992, 8.738, 3.003], [2.036, 10.314, 1.056], [0.027, 5.882, 5.162], [0.014, 7.234, 7.432], [2.064, 8.846, 7.494], [2.053, 10.224, 5.206], [4.141, 11.696, 1.091], [4.168, 1.37, 3.102], [6.249, 2.748, 3.028], [6.282, 4.28, 1.062], [4.132, 0.026, 5.141], [4.128, 1.315, 7.424], [6.392, 2.867, 7.499], [6.27, 4.302, 5.147], [4.265, 5.766, 0.95], [4.135, 7.248, 3.103], [6.387, 8.795, 2.891], [6.27, 10.369, 0.886], [4.131, 5.791, 5.26], [4.131, 7.234, 7.447], [6.236, 8.967, 7.476], [6.272, 10.348, 5.135], [0.042, -0.044, 9.544], [8.316, 1.36, 11.608], [2.072, 2.682, 11.628], [2.06, 4.228, 9.542], [0.054, 0.097, 13.77], [0.125, 1.288, 16.021], [1.987, 2.916, 16.077], [2.037, 4.193, 13.768], [8.286, 5.769, 9.619], [0.063, 7.247, 11.58], [1.996, 8.761, 11.542], [2.042, 10.242, 9.558], [0.047, 5.862, 13.611], [0.08, 7.273, 15.851], [2.046, 8.988, 16.152], [2.058, 10.22, 13.751], [4.094, 11.641, 9.615], [4.167, 1.377, 11.57], [6.252, 2.766, 11.517], [6.289, 4.314, 9.595], [4.113, 0.024, 13.61], [4.091, 1.361, 15.886], [6.419, 2.813, 15.939], [6.273, 4.305, 13.639], [4.236, 5.672, 9.549], [4.126, 7.252, 11.629], [6.385, 8.798, 11.498], [6.261, 10.412, 9.549], [4.111, 5.755, 13.776], [4.062, 7.275, 15.936], [6.246, 8.889, 15.998], [6.268, 10.377, 13.722], [0.117, 0.106, 18.239], [0.048, 1.486, 20.329], [1.97, 3.007, 20.444], [2.043, 4.381, 18.192], [0.003, 11.854, 22.416], [0.039, 1.479, 24.509], [1.968, 3.0, 24.439], [2.039, 4.432, 22.44], [0.002, 5.96, 18.17], [0.034, 7.503, 20.278], [2.067, 9.114, 20.312], [2.045, 10.375, 18.169], [0.106, 5.917, 22.383], [0.034, 7.487, 24.491], [2.057, 9.133, 24.545], [2.047, 10.438, 22.422], [4.046, 11.744, 18.146], [4.127, 1.512, 20.269], [6.366, 2.904, 20.28], [6.267, 4.413, 18.131], [4.159, 11.713, 22.382], [4.132, 1.503, 24.494], [6.363, 2.899, 24.549], [6.262, 4.433, 22.417], [4.149, 5.921, 18.2], [4.127, 7.505, 20.311], [6.257, 9.017, 20.462], [6.279, 10.402, 18.247], [4.034, 5.873, 22.397], [4.119, 7.498, 24.483], [6.256, 8.999, 24.454], [6.271, 10.434, 22.459], [0.096, 0.19, 26.661], [0.041, 1.483, 28.806], [1.966, 3.012, 28.903], [2.037, 4.439, 26.667], [-0.005, 11.865, 30.889], [0.003, 1.462, 32.968], [1.975, 2.898, 32.842], [2.035, 4.431, 30.918], [-0.003, 6.041, 26.658], [0.027, 7.479, 28.829], [2.048, 9.102, 28.793], [2.022, 10.435, 26.674], [0.103, 5.935, 30.954], [0.006, 7.439, 33.106], [2.061, 9.041, 32.986], [2.039, 10.425, 30.918], [4.028, 11.807, 26.664], [4.125, 1.506, 28.829], [6.36, 2.895, 28.83], [6.277, 4.437, 26.69], [4.154, 11.712, 30.931], [4.15, 1.45, 33.071], [6.343, 2.9, 33.073], [6.255, 4.453, 30.952], [4.155, 5.991, 26.644], [4.115, 7.497, 28.805], [6.251, 8.995, 28.891], [6.261, 10.425, 26.675], [4.028, 5.891, 30.9], [4.144, 7.444, 33.025], [6.253, 8.969, 32.838], [6.268, 10.437, 30.883]]}, "run_times": ["r²SCAN+rVV10 relaxation of a strained layer in VASP, 2 runs (32 atoms): 1,188 to 9,399 s each on 16 vCPUs (AMD EPYC).", "r²SCAN and HSE06 levels of a strained layer in VASP, 2 runs (32 atoms): 1,110 to 1,596 s each on 16 vCPUs (AMD EPYC).", "r²SCAN levels of a strained layer, without and with spin–orbit coupling, in VASP, 2 runs (32 atoms): 535 to 1,460 s each on 16 vCPUs (AMD EPYC).", "r²SCAN relaxation of the superlattice in VASP (128 atoms): 2,788 s on 60 vCPUs (AMD EPYC)."]}